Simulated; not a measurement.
{"formula": "LuAl2", "space_group": "Fd-3m", "property": "Bader charges", "method": {"name": "r²SCAN, with Bader's analysis of the density", "program": "our DFT code", "known_error": "In our tests on over 100 crystals, our DFT code's and VASP's mean charges of an element differed by 0.01 e in the median, and by about 0.3 e at most, in perchlorates, where our DFT code's match a calculation with all the electrons."}, "notes": ["A Bader charge is not an oxidation state: in a salt it's usually smaller, and in an alloy it also counts how the atoms share the space.", "Our own script averages the atoms' charges, and gives any maximum of the density on a bond between two like atoms of a non-metal or metalloid to those atoms.", "Electrons between the atoms, as in an electride, count as an atom's unless the density has a maximum there."], "caution": "The crystal's structure or ground state is in some doubt; see the notes after the results.", "values": {"mean_charges_e": {"Lu": 1.3, "Al": -0.65}, "mean_basin_volumes_Å3": {"Lu": 16.7, "Al": 20.2}}, "structure": {"origin_choice": 2, "cell": {"a": 7.703}, "sites": [["Lu", "8a", 0.125, 0.125, 0.125], ["Al", "16d", 0.5, 0.5, 0.5]], "relaxed_in": "r²SCAN", "starting_structure": "a calculated one from the Materials Project"}, "ground_state": {"method": "r²SCAN", "program": "our DFT code", "energy_above_hull_meV_per_atom": 0, "magnetic_order": "none"}, "notes_on_the_results": {"notes": ["The remaining notes are on the crystal's structure and ground state.", "Learned potentials relaxed some other structures of this formula and put them higher, and DFT didn't calculate them, so one may still be lower."]}, "run_times": {"this_property": ["Our DFT code, r²SCAN single point with Bader charges (6 atoms, 9×9×9 k-mesh): 8 s on 4 vCPUs (AMD EPYC)."]}}